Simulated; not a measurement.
{"material": "amorphous Zn₀.₆Sc₀.₄O₁.₂ on SiGe₃", "family": "amorphous insulators on silicon, germanium and other cubic channels", "design": {"channel": "SiGe3", "host": "Zn", "guest": "Sc", "share": 0.4, "nitrogen": 0}, "what": "one cell of amorphous Zn₀.₆Sc₀.₄O₁.₂", "formula": "Sc22Zn33O66", "method": "Quenched from the melt with the learned potential PET-MAD, which also gave the vibrations, and relaxed with its cell in r²SCAN (our DFT code). The gap with vibrations is from one snapshot, so its difference from the gap at rest is noisy. A gap is at Γ. It passes over one filled level for every 20 anions, and up to as many empty ones that are spread over fewer than ten atoms. The optical permittivity is from r²SCAN in VASP.", "check_against_measurements": {"summary": "This method failed its check, against internal photoemission from one group on 12 channels and photoemission from seven groups on silicon. Between channels, a change in the insulator's conduction edge over the channel's valence edge was 0.68 eV off (root mean square), where 0.5 was allowed and predicting no change gives 0.70. A change of insulator was 0.69 eV off for electrons, against 0.64, and 0.87 for holes, against 0.92. Without silica, both were about twice as far off as predicting no change. Against internal photoemission, the conduction edges of insulators other than silica lay 0.5 eV too low on silicon, on average, and 0.5 eV too high on germanium. Barriers for holes were 0.7 eV too high on average, and Al₂O₃'s and HfO₂'s on silicon 0.9 to 2.3 eV too high. Nine of the alloy channels weren't compared, SiGe among them. The channel's gap, which the barrier for electrons subtracts, is unchecked, as are the density, the permittivity and the bonds.", "properties": {}}, "caveats": ["By our own rule, a cell is partly crystallised if its cations' strongest Bragg peak is over half a perfect crystal's. Glassy ones have 0.15 to 0.4 of it, and some lie between.", "The hybrid's gaps of these glasses can miss those of real films by about 2 eV either way. Silica's is 9.9 eV against a measured 8.9 (Afanas'ev and Stesmans, 2000)."], "quench_ps": 14.7, "partly_crystallised": false, "density_g_cm3": 4.742, "optical_permittivity_zz": 4.146, "gap_ev": {"r2scan": 2.697, "hse06": 3.865, "dielectric_dependent_pbe0": 4.514, "dielectric_dependent_pbe0_with_vibrations": 4.357}, "cations": {"Sc": {"anions_around": 5.909, "median_bond_angstrom": 2.11}, "Zn": {"anions_around": 4.03, "median_bond_angstrom": 1.984}}, "largest_force_left_ev_angstrom": 0.032, "structure_from_learned_potential": {"lattice_angstrom": [[11.419, 0.0, 0.0], [0.0, 11.419, 0.0], [0.0, 0.0, 11.419]], "sites_fractional": [["O", 0.5683, 0.5431, 0.0994], ["Sc", 0.2206, 0.3794, 0.1405], ["O", 0.0511, 0.9462, 0.6931], ["O", 0.682, 0.1972, 0.784], ["Sc", 0.1585, 0.5839, 0.9251], ["O", 0.2274, 0.2729, 0.9954], ["Sc", 0.0495, 0.2105, 0.9663], ["Zn", 0.4368, 0.9626, 0.5851], ["O", 0.4066, 0.9021, 0.4109], ["Sc", 0.9724, 0.1162, 0.7028], ["Zn", 0.6848, 0.0359, 0.7237], ["O", 0.5918, 0.2056, 0.0068], ["O", 0.2735, 0.8128, 0.1782], ["Zn", 0.954, 0.4255, 0.7853], ["O", 0.414, 0.3734, 0.1981], ["O", 0.1241, 0.4675, 0.8007], ["O", 0.3769, 0.6643, 0.3351], ["O", 0.1549, 0.711, 0.8067], ["Zn", 0.6869, 0.685, 0.5233], ["Zn", 0.7376, 0.2976, 0.655], ["O", 0.6033, 0.6507, 0.819], ["O", 0.8431, 0.5551, 0.7766], ["O", 0.9487, 0.3464, 0.3777], ["O", 0.4345, 0.1684, 0.389], ["O", 0.5084, 0.4287, 0.9186], ["Sc", 0.5766, 0.3465, 0.1148], ["Zn", 0.5933, 0.2098, 0.3976], ["Zn", 0.6544, 0.8327, 0.0236], ["Sc", 0.514, 0.2715, 0.8255], ["Sc", 0.9078, 0.7427, 0.061], ["Zn", 0.0093, 0.0248, 0.4177], ["Zn", 0.4521, 0.5122, 0.3107], ["O", 0.8248, 0.7434, 0.2299], ["Sc", 0.7781, 0.7166, 0.8032], ["Zn", 0.423, 0.8539, 0.1171], ["Zn", 0.5441, 0.8163, 0.8094], ["O", 0.9193, 0.8102, 0.888], ["Zn", 0.0361, 0.2496, 0.265], ["O", 0.7363, 0.3923, 0.0128], ["Zn", 0.2265, 0.3211, 0.8247], ["O", 0.4178, 0.8264, 0.7017], ["O", 0.3189, 0.5558, 0.6474], ["O", 0.3701, 0.3506, 0.747], ["Zn", 0.1854, 0.903, 0.5977], ["O", 0.9286, 0.3322, 0.9216], ["Zn", 0.3933, 0.6998, 0.5779], ["O", 0.6216, 0.5336, 0.3414], ["Sc", 0.248, 0.8142, 0.3723], ["O", 0.4158, 0.1277, 0.853], ["Sc", 0.6907, 0.6239, 0.2059], ["Zn", 0.1067, 0.5363, 0.3974], ["Zn", 0.1732, 0.9009, 0.0717], ["O", 0.2227, 0.9179, 0.9049], ["O", 0.2347, 0.7514, 0.5438], ["O", 0.5913, 0.404, 0.6957], ["Zn", 0.4901, 0.0636, 0.9892], ["Sc", 0.7206, 0.9631, 0.4845], ["O", 0.6936, 0.8987, 0.8329], ["O", 0.1111, 0.6908, 0.328], ["O", 0.5909, 0.0193, 0.5832], ["O", 0.0027, 0.5937, 0.0198], ["O", 0.7968, 0.921, 0.0773], ["O", 0.063, 0.494, 0.5515], ["Sc", 0.9121, 0.4454, 0.0672], ["Zn", 0.073, 0.8573, 0.8366], ["O", 0.6742, 0.2929, 0.2559], ["O", 0.0431, 0.3442, 0.1222], ["O", 0.9049, 0.8884, 0.4311], ["Zn", 0.7188, 0.8821, 0.2517], ["Zn", 0.2655, 0.0665, 0.809], ["O", 0.4391, 0.4087, 0.4578], ["Sc", 0.3284, 0.306, 0.3573], ["Zn", 0.4149, 0.0309, 0.3033], ["Sc", 0.1512, 0.6178, 0.6534], ["O", 0.7712, 0.7765, 0.6393], ["O", 0.9477, 0.1033, 0.2843], ["O", 0.5004, 0.8863, 0.9701], ["O", 0.2171, 0.2943, 0.5041], ["Zn", 0.2428, 0.634, 0.2177], ["O", 0.6944, 0.3066, 0.489], ["O", 0.2529, 0.543, 0.0742], ["Sc", 0.7743, 0.2279, 0.943], ["Zn", 0.7758, 0.1593, 0.2348], ["O", 0.169, 0.9644, 0.4248], ["Sc", 0.9231, 0.8555, 0.6037], ["Zn", 0.8336, 0.9604, 0.9086], ["O", 0.2104, 0.224, 0.2488], ["O", 0.8322, 0.0222, 0.6248], ["O", 0.5776, 0.7929, 0.186], ["Zn", 0.2576, 0.1356, 0.1076], ["O", 0.9064, 0.1028, 0.8717], ["O", 0.9137, 0.3004, 0.666], ["O", 0.8538, 0.1634, 0.0852], ["O", 0.0224, 0.8521, 0.144], ["O", 0.2915, 0.0316, 0.6386], ["O", 0.3579, 0.6261, 0.8834], ["O", 0.6568, 0.8114, 0.4158], ["O", 0.1009, 0.067, 0.0656], ["Sc", 0.0289, 0.3197, 0.5278], ["Sc", 0.5942, 0.4611, 0.5273], ["Sc", 0.7829, 0.4158, 0.3573], ["Zn", 0.3153, 0.7865, 0.8369], ["O", 0.8242, 0.5035, 0.2093], ["O", 0.7463, 0.6788, 0.0053], ["O", 0.0419, 0.1417, 0.538], ["O", 0.0025, 0.7053, 0.6135], ["O", 0.1251, 0.1796, 0.8006], ["O", 0.7755, 0.5326, 0.5034], ["O", 0.694, 0.0408, 0.3268], ["Sc", 0.6583, 0.5313, 0.9409], ["Sc", 0.9459, 0.0162, 0.1336], ["O", 0.3925, 0.0367, 0.1369], ["Zn", 0.4165, 0.5459, 0.0214], ["Sc", 0.4623, 0.5307, 0.7585], ["Zn", 0.8964, 0.5754, 0.6073], ["Zn", 0.3252, 0.3951, 0.59], ["Zn", 0.9684, 0.7783, 0.3125], ["Zn", 0.5071, 0.7724, 0.3497], ["Zn", 0.2159, 0.1255, 0.5233], ["O", 0.2194, 0.4623, 0.3026], ["O", 0.5385, 0.6195, 0.5825]]}, "structure_after_r2scan": {"lattice_angstrom": [[11.249, 0.021, 0.186], [0.021, 11.357, -0.03], [0.186, -0.03, 11.521]], "sites_fractional": [["O", 0.5682, 0.5418, 0.0988], ["Sc", 0.2289, 0.3769, 0.1387], ["O", 0.0544, 0.9459, 0.6937], ["O", 0.6874, 0.2011, 0.7824], ["Sc", 0.1651, 0.5858, 0.9252], ["O", 0.2337, 0.2684, 0.9939], ["Sc", 0.0522, 0.2069, 0.9699], ["Zn", 0.4424, 0.963, 0.5792], ["O", 0.4035, 0.899, 0.4132], ["Sc", 0.9757, 0.117, 0.7042], ["Zn", 0.6887, 0.041, 0.7202], ["O", 0.5926, 0.2074, 0.0051], ["O", 0.2688, 0.8088, 0.1811], ["Zn", 0.9533, 0.4254, 0.7909], ["O", 0.4156, 0.3711, 0.202], ["O", 0.1229, 0.4706, 0.8016], ["O", 0.3713, 0.6622, 0.3391], ["O", 0.158, 0.714, 0.8091], ["Zn", 0.6846, 0.6823, 0.5238], ["Zn", 0.7395, 0.3025, 0.6507], ["O", 0.6121, 0.6565, 0.8107], ["O", 0.8233, 0.5408, 0.7906], ["O", 0.9611, 0.3653, 0.3764], ["O", 0.4259, 0.1613, 0.4035], ["O", 0.516, 0.4364, 0.9093], ["Sc", 0.5836, 0.3506, 0.1152], ["Zn", 0.5898, 0.1694, 0.4475], ["Zn", 0.6506, 0.8261, 0.0199], ["Sc", 0.5163, 0.2751, 0.8235], ["Sc", 0.9065, 0.7413, 0.0572], ["Zn", 0.012, 0.0289, 0.4157], ["Zn", 0.4518, 0.512, 0.3089], ["O", 0.8199, 0.7467, 0.2263], ["Sc", 0.7945, 0.721, 0.786], ["Zn", 0.4201, 0.8525, 0.1166], ["Zn", 0.5487, 0.8182, 0.8026], ["O", 0.9189, 0.8134, 0.8908], ["Zn", 0.0382, 0.2518, 0.2648], ["O", 0.7405, 0.3941, 0.0109], ["Zn", 0.2256, 0.3227, 0.8249], ["O", 0.4212, 0.8289, 0.6953], ["O", 0.3118, 0.5595, 0.6537], ["O", 0.3717, 0.3528, 0.7459], ["Zn", 0.1948, 0.9115, 0.5972], ["O", 0.9353, 0.3291, 0.9234], ["Zn", 0.385, 0.6987, 0.5766], ["O", 0.6225, 0.5318, 0.3398], ["Sc", 0.2425, 0.809, 0.3732], ["O", 0.4246, 0.1244, 0.85], ["Sc", 0.6886, 0.6239, 0.2006], ["Zn", 0.0799, 0.5207, 0.3851], ["Zn", 0.1738, 0.8988, 0.0728], ["O", 0.2241, 0.9219, 0.9065], ["O", 0.2193, 0.752, 0.5471], ["O", 0.592, 0.4035, 0.689], ["Zn", 0.4941, 0.0628, 0.9875], ["Sc", 0.7282, 0.9459, 0.4872], ["O", 0.6973, 0.903, 0.8258], ["O", 0.1038, 0.6847, 0.3323], ["O", 0.5953, 0.0374, 0.5736], ["O", 0.0052, 0.5936, 0.0176], ["O", 0.789, 0.9234, 0.0787], ["O", 0.0532, 0.5019, 0.554], ["Sc", 0.9157, 0.4435, 0.0669], ["Zn", 0.0749, 0.862, 0.8387], ["O", 0.6838, 0.3021, 0.2476], ["O", 0.0471, 0.342, 0.1213], ["O", 0.9128, 0.8848, 0.4316], ["Zn", 0.7106, 0.8856, 0.2473], ["Zn", 0.2716, 0.0707, 0.8074], ["O", 0.4344, 0.4113, 0.4562], ["Sc", 0.3301, 0.306, 0.357], ["Zn", 0.4065, 0.0305, 0.3055], ["Sc", 0.1418, 0.6192, 0.6598], ["O", 0.7608, 0.7956, 0.6247], ["O", 0.945, 0.1083, 0.2881], ["O", 0.4985, 0.8833, 0.9668], ["O", 0.2156, 0.3003, 0.5063], ["Zn", 0.2389, 0.6267, 0.2208], ["O", 0.6926, 0.2978, 0.4853], ["O", 0.2577, 0.5418, 0.0724], ["Sc", 0.7759, 0.2269, 0.9443], ["Zn", 0.7697, 0.1598, 0.2405], ["O", 0.1742, 0.9685, 0.4237], ["Sc", 0.9305, 0.8565, 0.6022], ["Zn", 0.8283, 0.9623, 0.9139], ["O", 0.2139, 0.2213, 0.2495], ["O", 0.8388, 0.0203, 0.6229], ["O", 0.5724, 0.7933, 0.1853], ["Zn", 0.2583, 0.1315, 0.1077], ["O", 0.9072, 0.1016, 0.8718], ["O", 0.9153, 0.3036, 0.6682], ["O", 0.8544, 0.1633, 0.0869], ["O", 0.0193, 0.8508, 0.1424], ["O", 0.2972, 0.0396, 0.6365], ["O", 0.3624, 0.6325, 0.8826], ["O", 0.6531, 0.8053, 0.4133], ["O", 0.1004, 0.0653, 0.0704], ["Sc", 0.0308, 0.3216, 0.5284], ["Sc", 0.5912, 0.4562, 0.5212], ["Sc", 0.7807, 0.415, 0.3488], ["Zn", 0.3189, 0.7922, 0.836], ["O", 0.8287, 0.5087, 0.2077], ["O", 0.7453, 0.6776, 0.0059], ["O", 0.0447, 0.1436, 0.5373], ["O", 0.9653, 0.6979, 0.668], ["O", 0.1278, 0.1793, 0.8011], ["O", 0.7722, 0.5284, 0.5033], ["O", 0.6949, 0.0369, 0.3355], ["Sc", 0.6733, 0.532, 0.9241], ["Sc", 0.941, 0.0165, 0.1391], ["O", 0.3948, 0.0344, 0.1401], ["Zn", 0.425, 0.5551, 0.0163], ["Sc", 0.4669, 0.5358, 0.7548], ["Zn", 0.8894, 0.5563, 0.611], ["Zn", 0.3226, 0.3992, 0.5924], ["Zn", 0.9649, 0.7755, 0.3038], ["Zn", 0.5036, 0.7695, 0.3491], ["Zn", 0.2245, 0.1283, 0.5164], ["O", 0.2145, 0.4596, 0.2995], ["O", 0.5334, 0.6159, 0.5827]]}, "run_times": ["r²SCAN and HSE06 on the channel's crystal in our DFT code (8 atoms): 227 s on 16 vCPUs (AMD EPYC).", "melt, quench and vibrations of the glass with PET-MAD, 6 runs (121 atoms): 1,532 to 2,779 s each on 4 vCPUs (AMD EPYC, Intel Xeon).", "r²SCAN relaxation of the glass in our DFT code, 6 runs (121 atoms): 198 to 556 s each on 16 vCPUs (AMD EPYC, Intel Xeon).", "levels of the glass in our DFT code, once with HSE06 and twice with dielectric-dependent PBE0, 6 runs (121 atoms): 420 to 1,261 s each on 16 vCPUs (AMD EPYC, Intel Xeon).", "melt and quench of the insulator on the channel with PET-MAD, 10 runs (247 atoms): 689 to 1,807 s each on 16 vCPUs (AMD EPYC, Intel Xeon).", "r²SCAN relaxation of the stack in our DFT code, 10 runs (247 atoms): 240 to 1,325 s each on 16 vCPUs (AMD EPYC, Intel Xeon)."]}